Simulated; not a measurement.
{"material": "ZrO2 with Y on 6.25% of the cation sites and compensating vacancies on 1.56% of the O sites, as a (111) film at 0% biaxial strain", "wanted": "its permittivity, stiffness and piezoelectric constants", "series": ["Fluorite oxides with 2 Y on cation sites and 1 anion vacancy, in a cell of 32 formula units, as a (111) film at 0% strain: the host changes", "ZrO2 with 2 X on cation sites and 1 anion vacancy, in a cell of 32 formula units, as a (111) film at 0% strain: the element X changes", "ZrO2 with 2n Y on cation sites and n anion vacancies, in a cell of 32 formula units, as a (111) film at 0% strain: the number n changes", "ZrO2 with 2 Y on cation sites and 1 anion vacancy, in a cell of 32 formula units, as a (111) film: the strain changes"], "method": "Plane-wave PAW DFT in our DFT code, at 0 K, in a neutral periodic cell of 32 formula units, Zr30Y2O63, with a smooth cutoff centred at 570 eV (510 in HSE06). Structures were searched with the learned potential PET-MAD, and relaxed on the forces of r²SCAN+rVV10. The cations are in one fixed quasi-random arrangement. Vacancies and guest anions are on the lowest sites that a search of each stress-free phase found. The search for the tetragonal phase leans against forms in which Hf and Zr lose their eighth bond, so such a form can lie lower. The film is a bulk cell with no surfaces, whose plane is held at this strain from the same composition's stress-free polar phase (positive is tensile). It can stretch and shear out of that plane. The other phases are clamped to that plane, each in the lowest of the orientations that fit it best. One that wasn't found may last in an orientation that fits less well. Values in r²SCAN, PBEsol and LDA are each relaxed again in that functional, on its own lattice. Gaps are between the last filled and the first empty level on four k-points that include Γ, after a search for lower electronic states, and HSE06's are on the r²SCAN+rVV10 structures. Optical permittivities and Born charges are by perturbation theory, on k-points that our DFT code refines. The ions' harmonic response, the stiffness and the Berry phases are by finite differences on the k-point (¼, ¼, ¼).", "definitions": "Permittivities are relative and at fixed strain, stiffnesses are at fixed field, and piezoelectric constants are the proper ones. All are those of one domain, with no part from moving walls, hopping defects or a change of phase. Axes 1, 2 and 3 are x, y and z, which lie along or near each cell's a, b and c. In the polar phase a is the long axis, and c points along the polarisation as counted from the fluorite structure. The tetragonal phase has a cell like the fluorite's, and its fourfold axis is that of its largest shift, which is usually a. d33f is along the normal of the film, with the plane across it clamped. A mean is a third of the trace. Stiffnesses are the slopes of the stress in the strained state, and C13 is that of σ3. The effective polar frequency is that at which one vibration with all the Born charges' strength would give the ions' part of the permittivity. The shifts are means along axis 3, for a field or a strain along it, and linearity is tested only there. Coordinations are Hoppe's effective ones.", "known_errors": ["Mean errors of r²SCAN+rVV10 against measurements at room temperature, with marks that were set beforehand: monoclinic and polar fluorites' static permittivity, 17% on 4 values (mark 25%); bulk yttria-stabilised zirconia's static permittivity, 21% on 4 values (mark 20%) and 44% on 1 change with doping, which misses; doped tetragonal and cubic films' static permittivity, 41% on 6 values (mark 25%), which misses; yttria-stabilised zirconia's optical permittivity, 9% on 1 value (mark 10%).", "For HfO2 and its alloys alone, the sizes were off by these amounts: static permittivity −31 to +145% (8 values).", "For ZrO2 and its alloys alone, the sizes were off by these amounts: static permittivity −11 to +27% (6 values); optical permittivity +9% (1 value).", "Laboratories differ by up to about half on these permittivities. Stiffnesses, piezoelectric constants, strained films and uncompensated vacancies weren't checked against measurements.", "Against denser k-meshes, in one or two doped cells, the semilocal permittivities, stiffnesses and e33 moved by 0.2% at most, and the shears' e by under 2%, but the one k-point splits tetragonal HfO2's two equal principal values by up to 6%.", "In 16 polar cells VASP, along our DFT code's patterns of shifts, differed on average by 2.9% in the ions' part of ε33, 3.7% in e33 and 0.6% in C33.", "In 3 doped hafnias, the standard deviation between two or three quasi-random arrangements was 0 to 2% in the monoclinic phase's mean static permittivity, 1 to 5% in the polar one's, 18 to 39% in the tetragonal one's and 7 to 43% in e33.", "In 5 doped zirconias, the standard deviation between two or three quasi-random arrangements was 0 to 1% in the monoclinic phase's mean static permittivity, 1 to 10% in the polar one's, 2 to 7% in the tetragonal one's and 3 to 32% in e33."], "phases": {"polar orthorhombic (Pca2₁)": {"mean_static_permittivity": {"r²SCAN+rVV10": 25.3, "r²SCAN": 26.1, "PBEsol": 26.6, "LDA": 25.1}, "static_permittivity_normal_to_the_film": {"r²SCAN+rVV10": 25.1, "r²SCAN": 25.8, "PBEsol": 26.4, "LDA": 25.0}, "static_permittivity_11_22_33": {"r²SCAN+rVV10": [21.2, 26.4, 28.3], "r²SCAN": [21.7, 27.5, 29.1], "PBEsol": [22.4, 28.4, 29.1], "LDA": [21.1, 26.4, 27.8]}, "mean_optical_permittivity": {"r²SCAN+rVV10": 4.97, "r²SCAN": 4.94, "PBEsol": 5.42, "LDA": 5.4}, "e33_C_per_m2": {"r²SCAN+rVV10": -1.44, "r²SCAN": -1.23, "PBEsol": -1.32, "LDA": -1.55}, "e31_C_per_m2": {"r²SCAN+rVV10": -1.23, "r²SCAN": -1.48, "PBEsol": -1.11, "LDA": -0.67}, "e32_C_per_m2": {"r²SCAN+rVV10": -1.75, "r²SCAN": -1.71, "PBEsol": -1.62, "LDA": -1.58}, "e15_C_per_m2": {"r²SCAN+rVV10": -0.17, "r²SCAN": -0.22, "PBEsol": -0.17, "LDA": -0.07}, "e24_C_per_m2": {"r²SCAN+rVV10": 0.72, "r²SCAN": 0.72, "PBEsol": 0.77, "LDA": 0.79}, "d33f_pm_per_V": {"r²SCAN+rVV10": -1.83, "r²SCAN": -1.89, "PBEsol": -1.57, "LDA": -1.18}, "C11_C22_C33_GPa": {"r²SCAN+rVV10": [358, 375, 370], "r²SCAN": [338, 374, 374], "PBEsol": [347, 364, 360], "LDA": [380, 383, 373]}, "C23_C13_C12_GPa": {"r²SCAN+rVV10": [125, 112, 145], "r²SCAN": [125, 104, 135], "PBEsol": [125, 113, 144], "LDA": [133, 130, 163]}, "C44_C55_C66_GPa": {"r²SCAN+rVV10": [81, 77, 111], "r²SCAN": [80, 71, 106], "PBEsol": [76, 72, 106], "LDA": [80, 80, 114]}, "gap_eV": {"r²SCAN+rVV10": 3.73, "r²SCAN": 3.8, "PBEsol": 3.34, "LDA": 3.31, "HSE06": 4.84}, "lattice_constants_A": {"r²SCAN+rVV10": [5.276, 5.078, 5.117], "r²SCAN": [5.29, 5.089, 5.132], "PBEsol": [5.26, 5.067, 5.105], "LDA": [5.215, 5.033, 5.066]}, "what_explains_them_in_r²SCAN+rVV10": {"volume_per_cation_site_A3": 34.27, "density_g_per_cm3": 5.939, "by_element": {"Y": {"coordination": 6.4, "bond_A": 2.261, "bader_charge_e": 2.24, "mean_born_charge_e": 3.99, "shift_against_O_pm_per_MV_per_cm": 1.25, "shift_against_O_pm_per_percent_of_strain": -1.74}, "Zr": {"coordination": 6.6, "bond_A": 2.144, "bader_charge_e": 2.69, "mean_born_charge_e": 5.34, "shift_against_O_pm_per_MV_per_cm": 0.98, "shift_against_O_pm_per_percent_of_strain": -1.07}, "O": {"coordination": 3.4, "bond_A": 2.148, "bader_charge_e": -1.35, "mean_born_charge_e": -2.67}}, "mean_stress_in_the_plane_GPa": 0.1, "anions'_mean_polar_shift_A": 0.268, "vacancies'_and_guest_anions'_sites": [{"what": "anion vacancy", "bonded_sites": ["Y", "Zr", "Zr"], "nearest_dopant_A": 2.0}], "effective_polar_frequency_per_cm": 298, "ions'_part_of_the_permittivity_33": {"linear": 23.4, "between fields of ±1 MV/cm": 23.4}, "with_the_ions_clamped": {"e33_C_per_m2": 0.61, "C33_GPa": 416}, "ions'_part_of_e33_C_per_m2": {"linear": -2.05, "between strains of ±0.5%": -2.06}}}, "tetragonal (P4₂/nmc)": {"orientation": "It has its fourfold axis at about 55° to the film's normal.", "mean_static_permittivity": {"r²SCAN+rVV10": 40.7, "r²SCAN": 44.7, "PBEsol": 42.9, "LDA": 36.5}, "static_permittivity_normal_to_the_film": {"r²SCAN+rVV10": 39.6, "r²SCAN": 43.2, "PBEsol": 41.2, "LDA": 34.5}, "static_permittivity's_principal_values": {"r²SCAN+rVV10": [20.5, 50.2, 51.3], "r²SCAN": [20.4, 56.3, 57.5], "PBEsol": [22.1, 52.9, 53.8], "LDA": [22.7, 42.0, 44.6]}, "mean_optical_permittivity": {"r²SCAN+rVV10": 5.02, "r²SCAN": 5.0, "PBEsol": 5.49, "LDA": 5.5}, "gap_eV": {"r²SCAN+rVV10": 4.54, "r²SCAN": 4.55, "PBEsol": 3.98, "LDA": 3.93, "HSE06": 5.67}, "lattice_constants_A": {"r²SCAN+rVV10": [5.202, 5.094, 5.105], "r²SCAN": [5.222, 5.105, 5.116], "PBEsol": [5.181, 5.082, 5.093], "LDA": [5.124, 5.044, 5.057]}, "share_of_Hf_and_Zr_with_eight_bonds_of_those_that_vacancies_allow": {"r²SCAN+rVV10": 0.99, "r²SCAN": 0.99, "PBEsol": 0.99, "LDA": 0.99}, "what_explains_them_in_r²SCAN+rVV10": {"angles_deg": [89.9, 91.0, 90.7], "volume_per_cation_site_A3": 33.81, "density_g_per_cm3": 6.02, "by_element": {"Y": {"coordination": 7.7, "bond_A": 2.315, "bader_charge_e": 2.26, "mean_born_charge_e": 3.99, "shift_against_O_pm_per_MV_per_cm": 1.53}, "Zr": {"coordination": 6.7, "bond_A": 2.156, "bader_charge_e": 2.69, "mean_born_charge_e": 5.41, "shift_against_O_pm_per_MV_per_cm": 1.82}, "O": {"coordination": 3.4, "bond_A": 2.164, "bader_charge_e": -1.35, "mean_born_charge_e": -2.7}}, "mean_stress_in_the_plane_GPa": 0.6, "anions'_mean_tetragonal_shift_along_a_b_c_A": [0.23, 0.0, 0.05], "vacancies'_and_guest_anions'_sites": [{"what": "anion vacancy", "bonded_sites": ["Zr", "Zr", "Zr", "Zr"], "nearest_dopant_A": 4.0}], "effective_polar_frequency_per_cm": 227, "ions'_part_of_the_permittivity_33": {"linear": 45.6, "between fields of ±1 MV/cm": 45.6}}}, "monoclinic (P2₁/c)": {"not_found": "It relaxed to a structure nearer to the tetragonal phase. It ended 0.14 Å rms from the pure tetragonal phase, with 0 atoms over 0.7 Å from its sites, and 10% of the way to the monoclinic phase."}}, "r²SCAN+rVV10_structure_of_the_polar_phase": {"cell_A": [[10.551, 0.003, 0.012], [-0.01, 10.155, 0.012], [-0.01, 0.003, 10.235]], "fractional_positions": {"Y": "0.9881 0.9954 0.9965; 0.7652 0.4861 0.7412", "Zr": "0.9850 0.9909 0.5019; 0.0168 0.7556 0.7501; 0.0178 0.7582 0.2497; 0.9843 0.4914 0.9996; 0.9859 0.4911 0.4970; 0.0149 0.2583 0.7506; 0.0164 0.2599 0.2501; 0.7645 0.9876 0.7470; 0.7676 0.9948 0.2542; 0.7412 0.7681 0.0177; 0.7362 0.7592 0.4980; 0.7658 0.4917 0.2504; 0.7352 0.2579 0.0016; 0.7351 0.2547 0.4974; 0.4848 0.9923 0.9971; 0.4839 0.9944 0.4967; 0.4975 0.7629 0.7408; 0.5136 0.7583 0.2486; 0.4865 0.4901 0.0040; 0.4878 0.4880 0.5040; 0.5153 0.2556 0.7515; 0.5152 0.2586 0.2500; 0.2596 0.9933 0.7502; 0.2652 0.9923 0.2481; 0.2353 0.7567 0.9999; 0.2332 0.7579 0.4983; 0.2672 0.4886 0.7511; 0.2672 0.4916 0.2526; 0.2332 0.2613 0.0043; 0.2343 0.2572 0.5001", "O": "0.8572 0.8495 0.8729; 0.8839 0.8521 0.6250; 0.8674 0.8568 0.3771; 0.8797 0.8530 0.1326; 0.9287 0.5963 0.8252; 0.8246 0.5931 0.5565; 0.9359 0.5887 0.3139; 0.8133 0.5896 0.0646; 0.8716 0.3461 0.8772; 0.8862 0.3527 0.6205; 0.8648 0.3567 0.3737; 0.8847 0.3606 0.1263; 0.9291 0.0875 0.8020; 0.8124 0.0838 0.5646; 0.9337 0.0926 0.3235; 0.8129 0.0963 0.0800; 0.6143 0.8599 0.8736; 0.6292 0.8894 0.6239; 0.6141 0.8913 0.3747; 0.6335 0.9001 0.1263; 0.5855 0.6435 0.5987; 0.6833 0.6607 0.3206; 0.5729 0.6577 0.0715; 0.6139 0.3904 0.8763; 0.6298 0.3800 0.6191; 0.6165 0.3948 0.3733; 0.6346 0.3923 0.1258; 0.6776 0.1476 0.8284; 0.5671 0.1529 0.5739; 0.6797 0.1587 0.3226; 0.5627 0.1601 0.0709; 0.3609 0.8578 0.8713; 0.3798 0.8595 0.6190; 0.3640 0.8563 0.3708; 0.3883 0.8571 0.1205; 0.4458 0.5924 0.8277; 0.3285 0.5983 0.5797; 0.4351 0.5937 0.3289; 0.3218 0.5932 0.0765; 0.3664 0.3566 0.8755; 0.3849 0.3560 0.6259; 0.3677 0.3576 0.3773; 0.3833 0.3564 0.1272; 0.4325 0.0860 0.8181; 0.3162 0.0921 0.5716; 0.4328 0.0917 0.3209; 0.3182 0.0895 0.0684; 0.1188 0.8851 0.8684; 0.1337 0.8931 0.6216; 0.1153 0.8935 0.3744; 0.1407 0.8875 0.1273; 0.1865 0.6532 0.8222; 0.0723 0.6556 0.5726; 0.1833 0.6569 0.3242; 0.0664 0.6604 0.0692; 0.1174 0.3940 0.8755; 0.1369 0.3936 0.6257; 0.1176 0.3929 0.3749; 0.1359 0.4017 0.1263; 0.1789 0.1561 0.8274; 0.0676 0.1592 0.5700; 0.1849 0.1592 0.3217; 0.0722 0.1706 0.0782"}}, "run_times": ["one phase's search with PET-MAD, and its r²SCAN+rVV10 relaxations in our DFT code, 3 runs (95 atoms): 616 to 722 s each on 4 vCPUs (AMD EPYC).", "one phase's search with PET-MAD, and its r²SCAN+rVV10 relaxations in our DFT code, 3 runs (95 atoms): 904 to 1,061 s each on 8 vCPUs (AMD EPYC).", "one phase's r²SCAN+rVV10 relaxations in our DFT code as a clamped film, with starts and steps from PET-MAD, 3 runs (95 atoms): 202 to 559 s each on 8 vCPUs (AMD EPYC).", "r²SCAN+rVV10 relaxations and responses to fields and strains, for 2 phases, in our DFT code (95 atoms): 1,790 s on 16 vCPUs (AMD EPYC).", "the phases relaxed again in r²SCAN, in our DFT code, with steps from PET-MAD (95 atoms): 140 s on 8 vCPUs (AMD EPYC).", "r²SCAN relaxations and responses to fields and strains, for 2 phases, in our DFT code (95 atoms): 1,065 s on 16 vCPUs (AMD EPYC).", "the phases relaxed again in PBEsol, in our DFT code, with steps from PET-MAD (95 atoms): 138 s on 8 vCPUs (AMD EPYC).", "PBEsol relaxations and responses to fields and strains, for 2 phases, in our DFT code (95 atoms): 833 s on 16 vCPUs (AMD EPYC).", "the phases relaxed again in LDA, in our DFT code, with steps from PET-MAD (95 atoms): 165 s on 8 vCPUs (AMD EPYC).", "LDA relaxations and responses to fields and strains, for 2 phases, in our DFT code (95 atoms): 1,013 s on 16 vCPUs (AMD EPYC).", "HSE06 single points in our DFT code, with a search for lower electronic states (95 atoms): 18 s on one H200."]}